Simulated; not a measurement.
{"formula": "Al2SiO4F2", "space_group": "Pnma", "property": "phonon spectrum", "method": {"name": "harmonic phonons by finite displacements in r²SCAN", "program": "The DFT code for the forces and phonopy 4.13 for the interpolation, with our own scripts for the force constants and sums", "known_error": "In our tests of r²SCAN on insulators without moments, the highest optical frequency at Γ, without any longitudinal shift, was typically 1.3% from the measured one (91 crystals) and the entropy at 298 K 1.2% (62), with nine in ten within about 6 and 4%, but one soft polar mode was 30% too low."}, "notes": ["The force constants are from frozen waves at 12 distinct wavevectors, on a superlattice that is at least 16 Å across.", "The LO–TO splitting is from Born charges and ε∞ found by perturbation theory with r²SCAN.", "The optical frequencies at Γ are without the shift of the longitudinal modes.", "The sums over the modes are given whether or not the crystal survives to each temperature, and leave out anharmonicity and thermal expansion.", "An instability between the calculated wavevectors could be missed, as could a weak one to a uniform strain.", "The Debye temperature is that of a Debye spectrum with the same mean frequency, and can lie far from the usual one, which rests on the sound waves.", "The dispersion's lines are in the reciprocal axes of the conventional cell, and run from Γ up to the wave that doubles the primitive cell. A point with * is interpolated, which is least sure for the lowest branches, and can make a real mode imaginary. At ζ = 0 the longitudinal modes have their shift for that direction. Only the lowest and the highest modes are listed, and … stands for the rest.", "Wavevectors q are in the reciprocal axes of the conventional cell.", "The remaining notes are on the crystal's structure and ground state.", "The gap in r²SCAN is typically 20 to 30% too narrow, by our tests."], "values": {"has_imaginary_modes": false, "highest_frequency_cm-1": 1052, "optical_frequencies_at_gamma_cm-1": [154, 166, 172, 179, 182, 189, 191, 215, 234, 240, 242, 245, 250, 265, 267, 268, 277, 286, 288, 290, 294, 295, 297, 307, 307, 311, 317, 331, 333, 335, 341, 354, 358, 366, 370, 374, 377, 381, 386, 403, 421, 424, 436, 437, 444, 454, 455, 457, 473, 473, 474, 474, 484, 484, 488, 492, 493, 498, 498, 507, 513, 520, 529, 536, 546, 554, 560, 563, 564, 582, 585, 591, 592, 603, 607, 611, 615, 618, 620, 634, 640, 646, 678, 687, 691, 692, 706, 710, 711, 860, 860, 865, 865, 877, 897, 908, 919, 925, 931, 941, 942, 986, 1003, 1010, 1013], "highest_longitudinal_frequency_at_gamma_cm-1": 1052, "frequencies_at_zone_boundary_cm-1": {"q = (1/2, 0, 0)": [102, 102, 109, 109, 170, 170, 174, 174, 186, 186, 203, 203, 234, 234, 244, 244, 258, 258, 272, 272, 279, 279, 286, 286, 301, 301, 307, 307, 341, 341, 342, 342, 351, 351, 361, 361, 363, 363, 379, 379, 398, 398, 410, 410, 413, 413, 439, 439, 452, 452, 458, 458, 460, 460, 476, 476, 488, 488, 491, 491, 514, 514, 521, 521, 536, 536, 544, 544, 560, 560, 575, 575, 583, 583, 596, 596, 602, 602, 606, 606, 623, 623, 649, 649, 673, 673, 690, 690, 704, 704, 706, 706, 865, 865, 872, 872, 903, 903, 918, 918, 931, 931, 974, 974, 998, 998, 1022, 1022], "q = (0, 1/2, 0)": [108, 108, 117, 117, 156, 156, 170, 170, 190, 190, 212, 212, 235, 235, 243, 243, 268, 268, 276, 276, 282, 282, 291, 291, 304, 304, 308, 308, 335, 335, 338, 338, 356, 356, 363, 363, 363, 363, 385, 385, 387, 387, 394, 394, 422, 422, 424, 424, 432, 432, 456, 456, 471, 471, 477, 477, 490, 490, 499, 499, 513, 513, 528, 528, 543, 543, 550, 550, 551, 551, 563, 563, 586, 586, 587, 587, 610, 610, 616, 616, 619, 619, 652, 652, 681, 681, 694, 694, 698, 698, 702, 702, 860, 860, 873, 873, 907, 907, 923, 923, 940, 940, 949, 949, 1013, 1013, 1014, 1014], "q = (1/2, 1/2, 0)": [137, 137, 137, 137, 160, 160, 160, 160, 200, 200, 200, 200, 222, 222, 222, 222, 259, 259, 259, 259, 305, 305, 305, 305, 311, 311, 311, 311, 342, 342, 342, 342, 349, 349, 349, 349, 370, 370, 370, 370, 388, 388, 388, 388, 428, 428, 428, 428, 459, 459, 459, 459, 469, 469, 469, 469, 483, 483, 483, 483, 517, 517, 517, 517, 543, 543, 543, 543, 559, 559, 559, 559, 591, 591, 591, 591, 613, 613, 613, 613, 648, 648, 648, 648, 679, 679, 679, 679, 694, 694, 694, 694, 870, 870, 870, 870, 915, 915, 915, 915, 950, 950, 950, 950, 1010, 1010, 1010, 1010], "q = (1/2, 0, 1/2)": [162, 162, 178, 178, 201, 201, 206, 206, 206, 206, 216, 216, 237, 237, 250, 250, 260, 260, 275, 275, 285, 285, 294, 294, 304, 304, 307, 307, 321, 321, 322, 322, 341, 341, 348, 348, 366, 366, 373, 373, 386, 386, 391, 391, 408, 408, 415, 415, 418, 418, 423, 423, 466, 466, 484, 484, 493, 493, 498, 498, 515, 515, 520, 520, 532, 532, 549, 549, 555, 555, 573, 573, 578, 578, 608, 608, 617, 617, 636, 636, 642, 642, 663, 663, 667, 667, 667, 667, 694, 694, 703, 703, 869, 869, 870, 870, 878, 878, 895, 895, 939, 939, 972, 972, 979, 979, 1037, 1037], "q = (0, 0, 1/2)": [171, 171, 192, 192, 195, 195, 207, 207, 211, 211, 223, 223, 237, 237, 248, 248, 252, 252, 271, 271, 279, 279, 286, 286, 300, 300, 309, 309, 314, 314, 328, 328, 343, 343, 350, 350, 358, 358, 365, 365, 377, 377, 392, 392, 403, 403, 421, 421, 433, 433, 454, 454, 469, 469, 471, 471, 480, 480, 480, 480, 517, 517, 528, 528, 537, 537, 546, 546, 562, 562, 570, 570, 598, 598, 609, 609, 613, 613, 626, 626, 648, 648, 653, 653, 659, 659, 672, 672, 688, 688, 705, 705, 872, 872, 875, 875, 878, 878, 897, 897, 935, 935, 972, 972, 981, 981, 1036, 1036], "q = (1/2, 1/2, 1/2)": [172, 172, 172, 172, 196, 196, 196, 196, 217, 217, 217, 217, 250, 250, 250, 250, 266, 266, 266, 266, 297, 297, 297, 297, 308, 308, 308, 308, 328, 328, 328, 328, 349, 349, 349, 349, 371, 371, 371, 371, 380, 380, 380, 380, 399, 399, 399, 399, 427, 427, 427, 427, 457, 457, 457, 457, 478, 478, 478, 478, 529, 529, 529, 529, 544, 544, 544, 544, 573, 573, 573, 573, 600, 600, 600, 600, 629, 629, 629, 629, 645, 645, 645, 645, 665, 665, 665, 665, 708, 708, 708, 708, 870, 870, 870, 870, 873, 873, 873, 873, 953, 953, 953, 953, 1017, 1017, 1017, 1017], "q = (0, 1/2, 1/2)": [173, 173, 182, 182, 199, 199, 211, 211, 216, 216, 231, 231, 236, 236, 244, 244, 253, 253, 265, 265, 279, 279, 301, 301, 307, 307, 315, 315, 326, 326, 329, 329, 345, 345, 350, 350, 362, 362, 363, 363, 385, 385, 386, 386, 401, 401, 409, 409, 420, 420, 426, 426, 461, 461, 467, 467, 479, 479, 497, 497, 498, 498, 530, 530, 547, 547, 550, 550, 563, 563, 572, 572, 592, 592, 615, 615, 627, 627, 644, 644, 647, 647, 648, 648, 652, 652, 675, 675, 689, 689, 706, 706, 869, 869, 871, 871, 878, 878, 885, 885, 945, 945, 958, 958, 1004, 1004, 1027, 1027]}, "dispersion_cm-1": {"(ζ, 0, 0)": {"ζ = 0": [0, 0, 0, 154, 166, 173, 179, 182, 189, 191, 215, 235, 240, 242, 245, 250, 265, "…", 986, 1003, 1010, 1013, 1025], "ζ = 1/4*": [52, 57, 92, 147, 149, 167, 172, 178, 187, 194, 221, 228, 229, 239, 247, "…", 989, 993, 1007, 1017, 1024], "ζ = 1/2": [102, 102, 109, 109, 170, 170, 174, 174, 186, 186, 203, 203, 234, 234, 244, 244, 258, 258, 272, 272, 279, 279, 286, 286, 301, 301, 307, 307, 341, 341, "…", 918, 918, 931, 931, 974, 974, 998, 998, 1022, 1022]}, "(0, ζ, 0)": {"ζ = 0": [0, 0, 0, 154, 166, 173, 179, 183, 189, 191, 215, 235, 240, 242, 245, 250, 265, "…", 986, 1003, 1010, 1013, 1016], "ζ = 1/4*": [55, 60, 89, 154, 158, 160, 164, 181, 197, 197, 210, 220, 241, 241, 245, "…", 972, 1009, 1012, 1013, 1016], "ζ = 1/2": [108, 108, 117, 117, 156, 156, 170, 170, 190, 190, 212, 212, 235, 235, 243, 243, 268, 268, 276, 276, 282, 282, 291, 291, 304, 304, 308, 308, 335, 335, "…", 923, 923, 940, 940, 949, 949, 1013, 1013, 1014, 1014]}, "(0, 0, ζ)": {"ζ = 0": [0, 0, 0, 154, 166, 173, 181, 182, 189, 191, 215, 235, 240, 242, 245, 250, 265, "…", 982, 986, 1010, 1013, 1052], "ζ = 1/4": [105, 106, 145, 183, 185, 190, 194, 196, 196, 198, 208, 222, 234, 244, 249, "…", 977, 983, 994, 1026, 1044], "ζ = 1/2": [171, 171, 192, 192, 195, 195, 207, 207, 211, 211, 223, 223, 237, 237, 248, 248, 252, 252, 271, 271, 279, 279, 286, 286, 300, 300, 309, 309, 314, 314, "…", 897, 897, 935, 935, 972, 972, 981, 981, 1036, 1036]}}, "density_of_states": {"bin_width_cm-1": 100, "percent_of_modes": [0, 7, 15, 18, 15, 14, 14, 2, 6, 6, 3]}, "mean_frequency_cm-1": 499, "mean_frequency_by_element_cm-1": {"Al": 447, "Si": 598, "O": 561, "F": 378}, "debye_temperature_of_the_mean_frequency_K": 958, "widest_gap_cm-1": 132, "branch_groups": [{"branches": 92, "range_cm-1": [0, 727], "kinetic_energy_percent": {"O": 40, "F": 26, "Al": 26}}, {"branches": 16, "range_cm-1": [859, 1052], "kinetic_energy_percent": {"O": 69, "Si": 27}}], "zero_point_energy_meV_per_atom": 92.8, "vibrational_free_energy_meV_per_atom": {"50 K": 93, "100 K": 92, "200 K": 89, "298 K": 79, "600 K": 20, "1000 K": -110}, "vibrational_entropy_J_per_K_mol_atoms": {"50 K": 0.2, "100 K": 1.5, "200 K": 6.4, "298 K": 11.7, "600 K": 25.2, "1000 K": 36.8}, "isochoric_heat_capacity_J_per_K_mol_atoms": {"50 K": 0.6, "100 K": 3.7, "200 K": 11.0, "298 K": 15.8, "600 K": 21.8, "1000 K": 23.7}, "isochoric_specific_heat_at_298_K_J_per_g_K": 0.775, "mean_on_site_force_constant_N_per_m": {"Al": 364, "Si": 724, "O": 352, "F": 196}, "rms_displacement_along_one_axis_at_298_K_Å": {"Al": 0.056, "Si": 0.05, "O": 0.062, "F": 0.077}, "rms_displacement_along_one_axis_at_0_K_Å": {"Al": 0.041, "Si": 0.037, "O": 0.049, "F": 0.054}, "rms_displacement_by_axis_at_298_K_Å": {"Al": {"a": 0.056, "b": 0.055, "c": 0.058}, "Si": {"a": 0.05, "b": 0.05, "c": 0.05}, "O": {"a": 0.062, "b": 0.06, "c": 0.065}, "F": {"a": 0.079, "b": 0.076, "c": 0.076}}}, "measured": ["The measured heat capacity is 15.96 J/(K·mol of atoms), at 298 K (assessed by Robie and Hemingway, U.S. Geological Survey Bulletin 2131, 1995).", "The measured standard entropy is 11.71 J/(K·mol of atoms), at 298 K (assessed by Robie and Hemingway, U.S. Geological Survey Bulletin 2131, 1995).", "A measured heat capacity is at constant pressure, and so tends to lie above one at constant volume. It also includes any share of the spins and of the conduction electrons.", "A measured entropy includes any share of the spins and of the conduction electrons, and what expansion adds, which a value at a fixed volume leaves out.", "Measured: heat capacity 143.6 J/(mol K) (298.15 K, evaluated compilation).", "Measured: heat capacity 143.6 J/(mol K), or 15.96 J/(K·mol of atoms) (298.15 K, evaluated compilation).", "Measured: heat capacity 155 J/(mol K), or 17.2 J/(K·mol of atoms) (topaz, 295 K).", "Measured: standard entropy 105.4 J/(mol K) (topaz, 298.15 K, adiabatic calorimetry).", "Measured: standard entropy 105.4 J/(mol K) (topaz, 298.15 K)."], "structure": {"cell": {"a": 8.796, "b": 8.392, "c": 4.652}, "sites": [["Al", "8d", 0.1306, 0.0829, 0.0966], ["Si", "4c", 0.4402, 0.25, 0.8976], ["O", "4c", 0.0317, 0.25, 0.296], ["O", "4c", 0.2559, 0.25, 0.9578], ["O", "8d", 0.0108, 0.5922, 0.2107], ["F", "8d", 0.2476, 0.5569, 0.9023]], "relaxed_in": "r²SCAN", "starting_structure": "a measured one from the Crystallography Open Database"}, "ground_state": {"method": "r²SCAN", "program": "dft", "energy_above_hull_meV_per_atom": 0, "magnetic_order": "none"}, "notes_on_the_results": {"notes": ["The zone's boundary is listed only where a wave doubles the cell. The softest mode there has 34% of its kinetic energy on O, 30% on Al, 22% on F and 14% on Si, and moves the atoms mostly along b."]}, "run_times": {"this_property": ["r²SCAN single point (36 atoms, 32 k-points): 21 s on 4 vCPUs (AMD EPYC).", "r²SCAN single point, 132 runs: from 7 s (36 atoms, 32 k-points) to 30 s (72 atoms, 16 k-points) on 16 vCPUs (AMD EPYC), summing to 41 min.", "r²SCAN single point, 58 runs (144 atoms): from 26 s to 44 s (both of those: 8 k-points) on 16 vCPUs (AMD EPYC), summing to 34 min.", "r²SCAN DFPT permittivity and Born charges with their ground state (36 atoms, 45 k-points, further k-points of its own for the field's response): 21 s on 16 vCPUs (AMD EPYC).", "phonopy, phonon spectrum and thermal properties from given force constants (36 atoms): 10 s on 4 vCPUs (AMD EPYC).", "phonopy, phonon density of states from given force constants (36 atoms): 4 s on 4 vCPUs (AMD EPYC).", "phonopy, phonon dispersion from given force constants (36 atoms): 3 s on 4 vCPUs (AMD EPYC).", "Together these used 20 vCPU-hours."]}}